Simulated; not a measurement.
{"formula": "BaIrCuGa", "space_group": "R3m", "property": "plasma frequency and Fermi velocity", "method": {"name": "r²SCAN", "program": "The DFT code and BoltzTraP2 26.3.1", "known_error": "In our tests on 28 metals, its plasma frequencies missed the measured ones by 13% in the median and were mostly too high, most of all in the magnets Fe and FeSn, at 1.7 and 2.6 times the measured."}, "notes": ["BoltzTraP2 interpolated the bands from 1744 irreducible k-points. The sums over the Fermi surface are at 300 K, without spin–orbit coupling. The plasma frequency is Drude's, unscreened. All electrons are taken to have one mean free path λ, which isn't calculated. Correlations that make electrons heavier are left out."], "structure": {"cell": {"a": 4.351, "c": 16.766}, "sites": [["Ba", "3a", 0, 0, 0], ["Ir", "3a", 0, 0, 0.19], ["Cu", "3a", 0, 0, 0.8172], ["Ga", "3a", 0, 0, 0.5146]], "relaxed_in": "r²SCAN", "starting_structure": "a calculated one from the Alexandria database"}, "values": {"plasma_frequency_eV": 4.44, "rms_fermi_velocity_1e5_m_per_s": 5.77, "resistivity_times_mean_free_path_1e-16_ohm_m2": 15.6, "lowest_plasma_frequency_eV": 2.27, "highest_plasma_frequency_eV": 5.19, "resistivity_times_mean_free_path_along_best_axis_1e-16_ohm_m2": 11.8, "resistivity_times_mean_free_path_along_worst_axis_1e-16_ohm_m2": 45.0}, "ground_state": {"method": "r²SCAN", "program": "dft", "energy_above_hull_meV_per_atom": 47, "magnetic_order": "none"}, "notes_on_the_results": {"notes": ["The plasma frequency is 5.19 eV in the ab plane and 2.27 along c, with a root mean square of 4.44. On their own k-mesh, these sums have 0.52 states per eV and atom at the Fermi level.", "The resistivity times λ is 11.8 × 10⁻¹⁶ Ω m² in the ab plane and 45.0 along c, with a harmonic mean of 15.6."]}, "run_times": {"this_property": ["r²SCAN single point with band energies, 5 runs (4 atoms, 675 k-points): from 19 s (bands at 98 k-points) to 33 s (bands at 320 k-points) on 4 vCPUs (AMD EPYC), summing to 2.3 min.", "r²SCAN single point with band energies, 2 runs (4 atoms, 675 k-points): 10 s (bands at 638 k-points) and 20 s (bands at 1,744 k-points) on 16 vCPUs (AMD EPYC).", "BoltzTraP2, band interpolation and Boltzmann transport, 4 runs (4 atoms, 3 bands): from 8 s (98 irreducible k-points) to 23 s (1,744 irreducible k-points) on 4 vCPUs (AMD EPYC), summing to 49 s.", "Together these used 20 vCPU-minutes."]}}